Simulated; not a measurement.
{"formula": "YZn6Ga2", "space_group": "P4/mmm", "property": "relaxed structure and formation energy", "method": {"name": "r²SCAN", "program": "dft", "known_error": "On alloys and other crystals with few anions or none in our tests, it missed measured formation enthalpies by 0.05 eV per atom and volumes by 1.5% on average. Its competing phases and elements may have used any of our builds. Put on one zero, their energies agreed within 0.13 meV per atom in nine of ten, but about one magnetic run in fifty ended in another state."}, "notes": ["A learned potential took the relaxation's first steps, and DFT finished it. No distortion of lower symmetry was looked for, except any that an order of spins or orbitals brings, so the crystal may be unstable against one.", "The hull is built from a list of measured and predicted phases of these elements, in the same method. Most of those were relaxed by a learned potential and then loosely by DFT, which in a few left the potential's cell as it was.", "In our tests the cohesive energies of 22 transition metals missed by 0.4 eV per atom on average, and a compound carries its elements' errors in proportion.", "The states at the Fermi level are averaged over about 0.1 eV.", "A label such as Zn1 counts that element's sites, in the structure's order.", "The formation energy is relative to hcp Y (ferromagnetic in r²SCAN, unlike the real metal; the moments lower that metal by about 40 meV per Y atom), hcp Zn and α-Ga.", "Our list of phases has no other structure of this formula, so none was compared."], "values": {"formation_energy_eV_per_atom": -0.251, "energy_above_hull_meV_per_atom": 48, "cohesive_energy_eV_per_atom": 2.32, "band_gap_eV": 0.0, "states_at_fermi_level_per_eV_per_atom": 0.21, "unenhanced_sommerfeld_coefficient_mJ_per_K2_per_mol_of_atoms": 0.49, "density_g_per_cm3": 7.03, "volume_Å3_per_atom": 16.29, "magnetic_order": "none", "dimensions_of_bonding": 3, "is_polar": false, "nearest_neighbours_Å": {"Ga–Ga": 2.44, "Zn–Ga": 2.52, "Zn–Zn": 2.7, "Y–Ga": 3.1}, "neighbours": {"Y": "8 Ga at 3.10 Å and 8 Zn at 3.39 Å", "Zn1": "12 Zn (8 at 2.70 and 4 at 2.84 Å) [cuboctahedron]", "Zn2": "12 Zn (8 at 2.70 and 4 at 2.84 Å) [cuboctahedron]", "Zn3": "2 Ga at 2.52 Å, 8 Zn (4 at 2.70 and 4 at 2.84 Å) and 2 Y at 3.39 Å", "Ga": "1 Ga at 2.44 Å, 4 Zn at 2.52 Å and 4 Y at 3.10 Å"}, "lowest_mixture_of_other_formulas": [{"formula": "YZn11", "space_group": "I4_1/amd", "share_of_atoms": 0.593, "formation_energy_eV_per_atom": -0.232, "structure_is_by_analogy": true}, {"formula": "YZn2Ga2", "space_group": "I4/mmm", "share_of_atoms": 0.309, "formation_energy_eV_per_atom": -0.524, "structure_is_by_analogy": true}, {"formula": "Ga", "share_of_atoms": 0.099}], "energy_above_that_mixture_meV_per_atom": 48}, "structure": {"cell": {"a": 4.023, "c": 9.059}, "sites": [["Y", "1a", 0, 0, 0], ["Zn", "1b", 0, 0, 0.5], ["Zn", "1d", 0.5, 0.5, 0.5], ["Zn", "4i", 0, 0.5, 0.3019], ["Ga", "2h", 0.5, 0.5, 0.1349]], "relaxed_in": "r²SCAN", "before_relaxation": {"source": "a calculated one from the Alexandria database", "space_group": "P4/mmm", "cell": {"a": 4.097, "c": 9.058}, "sites": [["Y", "1a", 0, 0, 0], ["Zn", "1b", 0, 0, 0.5], ["Zn", "1d", 0.5, 0.5, 0.5], ["Zn", "4i", 0, 0.5, 0.3007], ["Ga", "2h", 0.5, 0.5, 0.1344]]}}, "notes_on_the_results": {"notes": ["No lower state came from starting with parallel or opposed spins."]}, "run_times": {"relaxation_and_ground_state": ["The learned potential PET-MAD, first guess at the structure, which DFT may not use (9 atoms): 11 s on 4 vCPUs (AMD EPYC).", "r²SCAN single point, 10 runs: from 8 s (9 atoms, 216 k-points, light settings) to 23 s (18 atoms, 128 k-points, spin-polarised, light settings) on 4 vCPUs (AMD EPYC), summing to 2.5 min.", "r²SCAN single point (18 atoms, 128 k-points, spin-polarised, light settings): 10 s on 16 vCPUs (AMD EPYC).", "r²SCAN relaxation (9 atoms, 256 k-points, 5 steps): 24 s on 4 vCPUs (AMD EPYC).", "r²SCAN relaxation (9 atoms, 576 k-points, 6 steps): 11 s on 16 vCPUs (AMD EPYC).", "r²SCAN single point with band energies (9 atoms, 294 k-points, bands at 148 k-points): 7 s on 16 vCPUs (AMD EPYC).", "Together these used 20 vCPU-minutes."]}}